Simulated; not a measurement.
{"formula": "BiTaO4", "space_group": "Pnna", "property": "relaxed structure and ground state", "method": {"name": "BEEF-vdW", "program": "VASP 6.6.1", "in_general": "The crystal is relaxed with density functional theory in VASP, a plane-wave PAW code, using BEEF-vdW, a nonlocal van der Waals functional that was trained on molecules, solids and surfaces, with spin. DFT starts from a learned potential's guess (PET-MAD or PET-OMat) where that lies near the starting structure, and from the starting structure too where the guess goes far. A few collinear magnetic orders are tried wherever a moment survives, and the relaxation keeps the starting symmetry unless such an order lowers it. All this is at 0 K, for perfectly ordered crystals, without zero-point energy, spin–orbit coupling or a Hubbard U. VASP gives the energies, forces and stresses, and our own optimiser moves the atoms and the cell, with the stress corrected for the finite cutoff.", "caveats": ["Spin–orbit coupling, which is left out, may narrow this gap. In our tests on 266 insulators with bismuth, pooled over methods from PBE and r²SCAN to hybrids and G₀W₀, it took 0.45 eV off the gap in the median, and up to 1.7."]}, "structure": {"cell": {"a": 5.768, "b": 11.926, "c": 5.057}, "sites": [["Bi", "4c", 0.25, 0, 0.2177], ["Ta", "4d", 0.6385, 0.25, 0.25], ["O", "8e", 0.0842, 0.0981, 0.9091], ["O", "8e", 0.1466, 0.6967, 0.0046]], "relaxed_in": "BEEF-vdW", "starting_structure": "a measured one from the Crystallography Open Database", "before_relaxation": {"space_group": "Pnna", "cell": {"a": 5.638, "b": 11.773, "c": 4.961}, "sites": [["Bi", "4c", 0.25, 0, 0.2208], ["Ta", "4d", 0.6371, 0.25, 0.25], ["O", "8e", 0.081, 0.093, 0.906], ["O", "8e", 0.136, 0.697, 0.037]]}}, "values": {"volume_Å3_per_atom": 14.49, "density_g_per_cm3": 8.67, "formation_energy_eV_per_atom": -2.243, "band_gap_eV": 3.07, "least_direct_gap_eV": 3.1, "magnetic_order": "none"}, "measured": ["Measured at an unlisted temperature: a = 5.638 Å, b = 11.773 Å and c = 4.961 Å (Lee et al., Journal of Solid State Chemistry 174, 310, 2003; COD 1532721). The relaxed volume is 5.6% larger. In the measured cell, the relaxed fractional coordinates put every atom within 0.18 Å of its measured place."], "notes_on_the_results": {"notes": ["Relaxed BiTaO₄: space group Pnna, 24 atoms in the primitive cell, 14.49 Å³ per atom, 8.67 g/cm³", "Neighbours: Bi has 6 O (2 at 2.17, 2 at 2.34 and 2 at 2.80 Å). Ta has 6 O (2 at 1.90, 2 at 2.01 and 2 at 2.16 Å) [TaO₆ octahedron, uneven bonds, angles 81 to 98°]. O1 has 1 Ta at 2.01 Å and 2 Bi at 2.17 and 2.34 Å. O2 has 2 Ta at 1.90 and 2.16 Å (142° apart) and 1 Bi at 2.80 Å. The shortest Bi–Bi distance is 3.63 Å, Bi–Ta 3.73 Å and Ta–Ta 3.84 Å.", "DFT ends in this structure both from the starting structure and from a learned potential's guess.", "Formation energy: −2.243 eV per atom, from rhombohedral Bi (space group R-3m), bcc Ta (space group Im-3m) and O₂ molecules.", "Magnetism: no moments survive from a start with parallel spins.", "Band gap (BEEF-vdW): 3.07 eV, indirect, from Γ to a point near k = (0.17, 0, 0). At their nearest, the two edges' k-points lie 0.18 Å⁻¹ apart. The least direct gap is 3.10 eV, at Γ. Spin–orbit coupling, which is left out, may narrow this gap. In our tests on 266 insulators with bismuth, pooled over methods from PBE and r²SCAN to hybrids and G₀W₀, it took 0.45 eV off the gap in the median, and up to 1.7. Here k is in the reciprocal axes of the conventional cell."]}, "run_times": {"this_calculation": ["VASP, BEEF-vdW single point, 3 runs (24 atoms): from 2.5 min to 3.9 min (both of those: 18 k-points, spin-polarised, light settings) on 32 vCPUs, summing to 9.1 min.", "The learned potential PET-OMat, finite-difference Hessian to precondition DFT's relaxation, 2 runs (24 atoms): 9 to 11 s each on 4 vCPUs (AMD EPYC).", "VASP, BEEF-vdW relaxation, 2 runs (24 atoms): 8.3 min (18 k-points, 4 steps) and 13 min (12 k-points, 9 steps) on 32 vCPUs (AMD EPYC).", "VASP, BEEF-vdW single point with band energies (24 atoms, 24 k-points, bands at 68 k-points): 10 min on 32 vCPUs (AMD EPYC).", "Together these used 22 vCPU-hours."]}}